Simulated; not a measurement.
{"material": "amorphous Si₆₂B₃₈ oxynitride with 62% N", "nominal_atomic_percent": {"B": 15.96, "N": 35.97, "O": 22.04, "Si": 26.03}, "how_its_cells_were_made": "The learned potential PET-MAD-S 1.6 cooled 6 melts of about 100 atoms (starting temperature 3900 to 4400 K) at 110 to 120 K/ps, with its pressure corrected to DFT's, to 45% of their starting temperature, and then to 300 K in a few ps. VASP, in r²SCAN+rVV10 without spin, then relaxed each glass's atoms and volume at 0 K. Springs kept the hot anions from pairing. So fast a quench leaves more disorder than a real glass has, and the composition may really crystallise or unmix.", "caution": "Some of these results are doubtful; see the notes after them.", "cell": "Number 2 of 6. One cell's values scatter about the glass's.", "atoms_in_the_cell": {"B": 16, "N": 36, "O": 22, "Si": 26}, "structure": {"method": "A learned potential's quench, last relaxed in r²SCAN+rVV10 by our DFT code.", "cubic_cell_side_angstrom": 10.555, "positions_angstrom": {"B": [[8.95, 6.26, 1.98], [6.29, 10.03, 2.19], [2.56, 0.83, 10.19], [0.33, 6.19, 7.26], [5.19, 9.46, 7.56], [4.42, 3.9, 7.24], [4.58, 5.29, 9.39], [8.44, 4.87, 7.44], [7.04, 5.17, 3.0], [10.19, 8.51, 7.48], [9.45, 1.92, 7.69], [8.77, 2.39, 10.11], [4.17, 9.56, 9.84], [4.71, 6.09, 2.82], [8.18, 7.72, 4.38], [9.69, 8.68, 2.63]], "N": [[7.89, 3.54, 10.48], [3.45, 6.13, 9.82], [3.88, 2.95, 3.87], [4.62, 4.88, 6.23], [9.3, 8.67, 4.07], [7.36, 0.28, 2.84], [3.59, 6.02, 3.68], [4.49, 4.05, 8.71], [3.81, 8.64, 4.56], [6.7, 7.93, 4.06], [6.41, 2.6, 2.32], [5.85, 8.99, 6.55], [10.41, 1.71, 6.56], [1.54, 4.1, 10.23], [8.21, 4.12, 6.23], [6.29, 2.05, 5.09], [0.52, 6.58, 10.07], [8.9, 6.53, 4.87], [4.96, 10.02, 2.26], [9.85, 7.4, 1.96], [4.06, 2.55, 6.81], [8.32, 1.26, 0.47], [2.55, 0.32, 2.98], [0.22, 7.52, 6.58], [5.76, 5.72, 10.09], [1.83, 5.76, 1.83], [5.04, 7.06, 1.85], [5.57, 4.94, 3.22], [9.65, 5.6, 7.81], [7.2, 9.04, 1.36], [3.99, 3.64, 1.05], [3.4, 1.7, 9.39], [8.7, 2.04, 4.55], [3.18, 10.17, 0.14], [9.78, 2.37, 9.04], [7.54, 6.24, 2.21]], "O": [[8.09, 1.77, 7.38], [10.36, 4.15, 4.77], [10.32, 9.84, 7.28], [8.33, 6.32, 10.12], [3.88, 0.6, 5.25], [9.7, 5.16, 1.57], [5.73, 2.02, 10.37], [1.13, 7.14, 4.1], [1.2, 2.05, 4.45], [1.42, 10.03, 5.25], [4.52, 10.0, 8.54], [1.61, 2.92, 7.99], [7.36, 4.83, 8.25], [2.56, 8.33, 2.13], [1.28, 1.3, 10.33], [7.9, 4.38, 3.65], [9.83, 9.85, 1.9], [4.85, 8.44, 10.17], [1.54, 5.8, 7.79], [9.48, 8.18, 8.61], [2.16, 0.48, 7.42], [1.71, 2.94, 2.12]], "Si": [[9.59, 6.68, 9.2], [4.95, 3.4, 2.47], [4.72, 6.95, 0.18], [8.35, 10.39, 1.5], [10.35, 7.54, 4.92], [2.32, 6.97, 3.02], [2.85, 1.89, 7.79], [1.82, 5.66, 9.41], [4.29, 4.81, 4.66], [7.0, 2.33, 0.75], [2.29, 1.98, 3.27], [4.6, 2.02, 5.3], [8.88, 4.85, 4.85], [6.61, 7.73, 2.26], [2.92, 10.05, 4.54], [3.37, 9.8, 1.87], [0.9, 2.69, 9.44], [0.33, 6.26, 1.17], [7.72, 2.49, 5.97], [7.25, 1.74, 3.64], [10.3, 2.5, 5.02], [0.81, 0.26, 6.54], [7.33, 5.07, 9.84], [5.39, 8.57, 5.01], [2.28, 4.17, 1.22], [4.41, 2.87, 10.0]]}}, "density": {"method": "The volume that VASP's r²SCAN+rVV10 gave after the learned potential's quench.", "known_error": "It was 4% from the measured density (root mean square) in 45 oxide glasses and dense films.", "g_per_cm3": 2.48}, "thermal_conductivity": {"method": "Calculated by the harmonic theory of Allen and Feldman, in r²SCAN+rVV10 without spin, by our plane-wave PAW DFT code. That relaxed the cell's atoms again at its volume, to 0.003 eV/Å, and found its force constants by perturbation theory, at 500 eV and Γ. They were interpolated to 4×4×4 wavevectors, with the long-ranged forces of the Born charges. A mode's diffusivity sums its couplings to the others by the heat flux, and we gave that sum's delta function a Gaussian's standard deviation of 2 meV, which is four spacings of the lower half of the modes. The modes have Bose–Einstein statistics, and the structure is frozen at every temperature. Anharmonicity, the long free paths of sound waves, any electrons' heat and a film's interfaces are left out.", "known_error": "It usually reads low, and it failed its check on films. For about 55 bulk oxide glasses at room temperature, it gave a median 0.8 of the measured value, and 0.65 to 1.1 for eight in ten. About a quarter of those were measured as diffusivities, which we multiplied by our own heat capacities. For 19 oxide and nitride films the median was 0.8 too, but that range was 0.5 to 1.6, and it predicted the changes between one laboratory's films no better than assuming none. In–Zn and In–Ga–Zn oxides read 0.45 to 0.75, and no oxide of Hf or Zr could be checked. Other temperatures are nearly unchecked, and the cold values can be much lower still, as Si₃N₄'s was at 100 K.", "at_300_k_w_per_m_k": 0.998, "along_x_y_and_z_at_300_k_w_per_m_k": [1.06, 0.904, 1.03], "by_temperature_w_per_m_k": {"100 K": 0.396, "150 K": 0.61, "200 K": 0.775, "250 K": 0.901, "300 K": 0.998, "400 K": 1.13, "500 K": 1.22, "600 K": 1.28}}, "dielectric_response": {"method": "Perturbation theory in r²SCAN+rVV10 by our DFT code, on a shifted 2×2×2 mesh, with the ions' part from the harmonic modes at Γ. One soft mode can dominate that part in a cell.", "known_error": "These weren't themselves checked against measurements. In 356 oxide cells both constants were a median 2% above those of a method in VASP, whose static constant erred by about 25% against measured oxides. That one was 1.6 to 1.8 times too high for five of nine films with much La or Zr, and only 0.4 to 0.6 of the four highest measured constants, those of Nb₂O₅, SrTa₂O₆, LaLuO₃ and a bismuth borate.", "electronic_dielectric_constant": 3.18, "static_dielectric_constant": 6.0, "mean_born_charges_e": {"B": 2.06, "N": -2.15, "O": -1.82, "Si": 3.24}}, "notes_on_the_results": {"caution": ["In this cell, as last relaxed in r²SCAN+rVV10 by our DFT code, boron has only two neighbours within 2 Å at 1 of 16 sites. The learned potential's fast quench often leaves such atoms, which a real glass needn't have. In r²SCAN+rVV10, cells with them typically have a harmonic mode at 1,800 to 2,100 cm⁻¹, which cells without them lack."]}, "run_times": ["r²SCAN+rVV10 relaxation, perturbation theory with a field and Allen–Feldman sums in our DFT code (100 atoms): 374 s on 16 vCPUs (AMD EPYC)."]}